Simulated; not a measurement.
{"formula": "CuBSe2", "space_group": "I-42d", "property": "point defect", "of": {"defect": "Se vacancy"}, "method": {"name": "r²SCAN supercell at one k-point, searched from several starting structures in PBEsol, corrected for its size, and set against HSE06's band edges", "program": "VASP 6.6.1, with our DFT code for the band edges and the permittivity, and pydefect 0.10.1 for the correction", "known_error": "Seven anion vacancies' levels were 0.6 eV from measured ones on average; formation energies were 0.5 eV off for Schottky and Frenkel pairs, nearly all in halides, and a like calculation of neutral oxygen vacancies was 0.8 eV off."}, "notes": ["The remaining notes are on the crystal's structure and ground state.", "r²SCAN puts Cu's and Ag's filled d levels too high, so such a compound's gap is typically 0.6 to 1.1 eV too narrow, and can close."], "caution": "Some of these results are doubtful; see the notes after them.", "values": {"host_band_gap_eV": 2.39, "stable_charges": [2, 0, -1], "further_charges_may_be_stable": true, "transition_levels": [{"charges": "+2/0", "above_valence_band_eV": 0.03, "below_conduction_band_eV": 2.36}, {"charges": "0/-1", "above_valence_band_eV": 1.05, "below_conduction_band_eV": 1.34}], "formation_energy_with_fermi_level_at_valence_band_top_eV": {"+2": 2.07, "+1": 2.94, "0": 2.13, "-1": 3.18}, "formation_energy_with_fermi_level_in_mid_gap_eV": 1.99, "growth_for_these_energies": {"favours_the_defect": "most", "chemical_potentials_from_elements_at_0_K_eV": {"Se": -0.31}, "in_equilibrium_with": ["the phases into which the crystal would decompose, in its place", "solid Cu₃BSe₄ from Alexandria", "solid B₇Se₃ from our own calculations"]}, "opposite_growth": {"chemical_potentials_from_elements_at_0_K_eV": {"Se": -0.11}, "in_equilibrium_with": ["the phases into which the crystal would decompose, in its place", "solid Cu₃BSe₄ from Alexandria", "solid BSe₂ from the Materials Project"], "adds_to_formation_energy_eV": 0.2}, "unpaired_electrons": {"+2": 0, "0": 0, "-1": 1}, "capture_of_a_carrier": {"charge_before": 0, "captures": "electron", "zero_phonon_line_eV": 1.34, "relaxation_energy_eV": 0.17, "mean_phonon_energy_meV": 46, "huang_rhys_factor": 3.7, "classical_barrier_to_nonradiative_capture_eV": 2.03, "emission_peak_if_radiative_eV": 1.17, "emission_width_at_300_K_eV": 0.25}}, "structure": {"cell": {"a": 5.287, "c": 9.67}, "sites": [["Cu", "4a", 0, 0, 0], ["B", "4b", 0, 0, 0.5], ["Se", "8d", 0.2963, 0.25, 0.125]], "relaxed_in": "r²SCAN", "starting_structure": "a calculated one from the Materials Project"}, "ground_state": {"method": "r²SCAN", "program": "our DFT code", "energy_above_hull_meV_per_atom": 42, "magnetic_order": "none"}, "notes_on_the_results": {"notes": ["Charges from +2 to −4 were calculated, in a supercell of 48 atoms whose images lie 9.7 Å apart. There, at one mean-value k-point, away from Γ, VASP relaxed 21 defect structures with PBEsol, and then, with r²SCAN, the best at each charge that the defect held. A relaxation stops, often at its first step in the second functional, once it is predicted to gain under 4 meV more in the first or 8 meV in the second, and that gain is counted. One that runs out of steps may have up to 50 meV left. The size correction (after Kumagai and Oba) uses a static permittivity of 9.9.", "Aligned by the mean electrostatic potential, HSE06's valence-band top lies 0.58 eV below r²SCAN's, and its conduction-band bottom 0.10 eV above r²SCAN's, whose gap is 1.72 eV with the supercell's settings. Unless it is said below, a deep level stays put while those edges move, so its depth changes by that edge's shift.", "The level (+2/0) takes more than one electron at once (negative U), and there the charge +1 lies 0.83 eV higher.", "At a charge of +2, its 2 nearest B (at first 2.09 Å away) move about 0.8 Å outwards, and its 2 nearest Cu (at first 2.38 Å away) move about 0.45 Å outwards. At a charge of 0, one Cu atom nearby moves 2.4 Å, into the empty site, and then has 2 B at 2.09 Å and 1 Cu at 2.54 Å. At a charge of −1, with one unpaired electron and 55% of the atoms' spin on one Cu and two B, one Cu atom nearby moves 2.5 Å, into the empty site, and then has 2 B at 2.03 Å and 1 Cu at 2.50 Å. At a charge of −3, with one unpaired electron and 67% of the atoms' spin on one B and two Cu, one B atom nearby moves 2.7 Å, into the empty site, and then has 1 B at 1.63 Å and 2 Cu at 1.96 Å.", "At a charge of −2 it or the atoms near it can rearrange, but the best such structure that was found misses being stable by 0.08 eV where it comes nearest: one Cu atom nearby moves 2.6 Å, into the empty site, and then has 2 B at 1.97 Å and 1 Cu at 2.29 Å, while one other Cu atom moves 1.3 Å.", "These energies put the crystal 42 meV per atom above its competing phases of other formulas, so it is taken as level with them, which narrows the chemical potentials' range or fixes them.", "At a charge of 0 the defect can capture an electron from the conduction-band bottom, which frees 1.34 eV. The atoms then move, by 2.4 amu^½ Å in mass-weighted distance, and give 0.17 eV to phonons, so the emission peaks at 1.17 eV. Of that relaxation, 0.02 eV is the correction for the cell's size, mostly for the ions' polarisation beyond it. The motion and its forces are only those within the cell. By the forces that set off that motion, the phonons' mean energy is 46 meV, and so the Huang–Rhys factor is 3.7. That makes the band 0.21 eV wide at half its height in the cold, and 0.25 eV at 300 K. The two states' parabolas cross 2.0 eV up, which is the classical barrier to capture without light. Any error in HSE06's gap passes into these energies. Stiff modes rule the phonons' mean energy, so the Huang–Rhys factor is a lower bound. In our tests in GaN, this method's emission peaks were 0.15 to 0.9 eV too low.", "At a charge of 0 at least one starting structure didn't settle, or rearranged the whole cell, and is left out. That near the valence-band top, and at so high a charge, (+2/0) may not lie in the gap at all, given the error of the correction for the cell's size.", "A charge more negative than −2 would be unusual for this defect, and isn't counted. Its last electrons may be trapped on the host's atoms beside it. With the Fermi level at the conduction-band bottom, B on Se's site and a distant vacancy of B together cost 2.9 eV less, so there this vacancy may turn into such a pair. Whether a charge more negative than −1 is stable isn't known, since that turns on an energy that this method can't give.", "These numbers aren't settled, and are only for information. With the Fermi level at the valence-band top, the formation energy came out at 4.73 eV at a charge of −2, 6.11 eV at −3 and 8.91 eV at −4. Counted from the valence-band top, the runs put the level (−1/−3) at 1.46 eV.", "The level (+2/0) lies inside r²SCAN's own valence band, and would leave the gap if it moved with that edge to HSE06's. At a charge of 0 and −1 it has in effect become Cu on Se's site beside a vacancy of Cu. At a charge of −3 it has in effect become B on Se's site beside a vacancy of B. No barrier to that change was calculated, so a plain vacancy may persist, with other levels. Only the nearest neighbours are listed, so longer bonds may be left out."]}, "run_times": {"this_property": ["Our DFT code, r²SCAN single point (8 atoms, 75 k-points): 4 s on 4 vCPUs (AMD EPYC).", "Our DFT code, HSE06 single point with band energies (8 atoms, 75 k-points, bands at 2 k-points): 17 s on 16 vCPUs (AMD EPYC).", "Our DFT code, r²SCAN single point with band energies (8 atoms, 147 k-points, bands at 4 k-points): 13 s on 4 vCPUs (AMD EPYC).", "Our DFT code, r²SCAN DFPT Γ-point phonons, permittivity and Born charges with their ground state (8 atoms, 5×5×5 k-mesh, 5×5×5 k-mesh for the density and further k-points of its own for the field's response): 31 s on 16 vCPUs (Intel Xeon).", "pydefect, finite-size charge corrections, 25 runs: 2 to 3 s each on 4 vCPUs (Intel Xeon), summing to 53 s.", "Its runs, timed or not, include those on the perfect crystal, and any on an element, but not those behind its hull of competing phases."]}}